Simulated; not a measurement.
{"formula": "AgCu2PSe4", "space_group": "I-42m", "property": "point defect", "of": {"defect": "Ni on Cu's site"}, "method": {"name": "HSE06 supercell at one k-point, with the atoms held where r²SCAN left them after a search in PBEsol, and corrected for its size", "program": "VASP 6.6.1, with our DFT code for the band gap and the permittivities, our DFT code for the step to the valence-band top, and pydefect 0.10.1 for the correction", "known_error": "Twelve levels of V to Ni in five semiconductors, none an oxide or halide, lay 0.2 eV too near the valence band on average and up to 0.75. Any check of this hybrid's levels against measurement, here or in the notes, used r²SCAN's step from the supercell's highest filled level to the valence-band top. None was repeated with the hybrid's own step, which is used here. That step is calculated in our DFT code, and is taken to be the same in VASP."}, "notes": ["Charges from +3 to −1 were calculated, in a supercell of 48 atoms whose images lie 10.5 Å apart. There, at one mean-value k-point, away from Γ, VASP relaxed 22 defect structures with PBEsol, and then, with r²SCAN, the best at each charge that the defect held. A relaxation stops, often at its first step in the second functional, once it is predicted to gain under 4 meV more in the first or 8 meV in the second, and that gain is counted. One that runs out of steps may have up to 50 meV left. The size correction (after Kumagai and Oba) uses a static permittivity of 12.1 to 12.3 by axis, from our DFT code's perturbation theory with r²SCAN. That functional gives this crystal a direct gap of only 0.53 eV, so the permittivity is a rough one, from a coarse k-mesh that avoids the points of high symmetry.", "Where Ni has a partly filled d or f shell, its levels are less sure, since its structures and spins are r²SCAN's, and a hybrid too can misplace such a shell.", "Only the nearest neighbours are listed, so longer bonds may be left out.", "The remaining notes are on the crystal's structure and ground state.", "r²SCAN puts Cu's and Ag's filled d levels too high, so such a compound's gap is typically 0.6 to 1.1 eV too narrow, and can close."], "structure": {"cell": {"a": 5.788, "c": 10.389}, "sites": [["Ag", "2a", 0, 0, 0], ["Cu", "4d", 0, 0.5, 0.25], ["P", "2b", 0, 0, 0.5], ["Se", "8i", 0.2214, 0.2214, 0.3693]], "relaxed_in": "r²SCAN", "starting_structure": "a calculated one from the Alexandria database"}, "values": {"host_band_gap_eV": 1.25, "stable_charges": [1, 0], "transition_levels": [{"charges": "+1/0", "above_valence_band_eV": 0.26, "below_conduction_band_eV": 0.99}]}, "ground_state": {"method": "r²SCAN", "program": "our DFT code", "energy_above_hull_meV_per_atom": 0, "magnetic_order": "none"}, "notes_on_the_results": {"notes": ["VASP then ran HSE06 on three of the defect's structures and on the perfect cell, with the atoms held. Those are the states that were stable in r²SCAN or might become so, and the hybrid hasn't tested any other charge. The valence-band top is the perfect cell's highest level, moved by HSE06's own step from its k-point to the true top, and the gap of 1.3 eV is HSE06's by our DFT code. The step from the perfect cell's highest filled level to the valence-band top is 0.34 eV, by two HSE06 runs in our DFT code on r²SCAN's structures: the perfect supercell at its one k-point, and the crystal's own cell on a k-mesh. Having only one k-point shifts that level, usually downwards through the exact exchange, and counting the step from it cancels that error.", "As the Fermi level rises through the gap, the defect's charge goes from +1 to 0. (+1/0) lies 0.26 eV above the valence-band top and 0.99 eV below the conduction-band bottom. No negative state was found to be stable in the gap.", "Counting from the valence-band top, the study from r²SCAN's energies, in the same gap, has (+1/0) at 0.51 eV; (0/−1) at 1.15 eV.", "At a charge of +1, with two unpaired electrons and 80% of the atoms' spin on one Ni, it has 4 Se at 2.37 to 2.41 Å, where Cu had 4 Se at 2.40 Å. At a charge of 0, with one unpaired electron and 93% of the atoms' spin on one Ni, it has 4 Se at 2.34 to 2.38 Å, where Cu had 4 Se at 2.40 Å."]}, "run_times": {"this_property": ["Our DFT code, r²SCAN single point (8 atoms, 75 k-points): 7 s on 4 vCPUs (AMD EPYC).", "Our DFT code, HSE06 single point with band energies (8 atoms, 5×5×5 k-mesh, bands at 4 k-points): 80 s on 16 vCPUs (AMD EPYC).", "Our DFT code, r²SCAN single point with band energies (8 atoms, 5×5×5 k-mesh, bands at 4 k-points): 10 s on 4 vCPUs (AMD EPYC).", "Our DFT code, r²SCAN DFPT permittivity and Born charges with their ground state (8 atoms, 75 k-points): 11 min on 4 vCPUs (AMD EPYC).", "Our DFT code, r²SCAN DFPT Γ-point phonons with their ground state (8 atoms, 75 k-points): 11 min on 16 vCPUs (AMD EPYC).", "pydefect, finite-size charge corrections, 25 runs: 2 to 3 s each on 4 vCPUs, summing to 60 s.", "Our DFT code, HSE06 single point of the perfect supercell for the step to the valence-band top (48 atoms, 1 k-point): 28 s on 16 vCPUs (Intel Xeon).", "Our DFT code, HSE06 single point with band edges for the step to the valence-band top (8 atoms, 125 k-points): 30 s on 16 vCPUs (Intel Xeon).", "Its runs, timed or not, include those on the perfect crystal, and the semilocal search for the defect's structures."]}}